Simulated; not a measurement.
{"material": "Fm-3m ScAs(100) on Fm-3m Ni(100)", "family": "joints between two conductors", "design": {"substrate": "Ni", "film": "ScAs", "fit": 1}, "method": "One abrupt interface between two stoichiometric slabs in vacuum, at 0 K, with the film strained to the substrate. Indices are on the axes of each space group's standard setting. Each crystal was relaxed beforehand in r²SCAN+rVV10 in VASP. The learned potential PET-MAD ranked its faces and endings, and with D3 chose the arrangement, and but for magnetic metals and some other magnets set the film's thinning and inner displacements and each slab's far face, which DFT holds as they are. r²SCAN+rVV10 in our DFT code (PAW, 480 eV, dipole correction) relaxed up to 6 Å on each side of the interface, and the same atoms of each slab alone, for up to three pairs of endings. The values are those of the pair with the highest work of separation less the cost of its two cuts, which is the potential's less what the bare slabs gain in DFT.", "check_against_measurements": {"summary": "The works were compared with published values for 30 pairs. The 6 pairs of solid elements, whose values rest on estimated surface energies, were 0.27 J/m² off (root mean square), but the 24 of a metal on a carbide, nitride or boride, mostly measured as liquid drops and then raised by 28% (the median by which the solid metals' calculated surface energies exceed their liquids' measured surface tensions), were 1.3 J/m² too high on average, and their differences hardly beat predicting none (1.15 against 1.26 J/m²). The work functions of 41 faces, nearly all of elements, were 0.31 eV off, and 0.11 eV too low on average. Works between other compounds, and the distance, are unchecked. About a fifth of the library was added after this comparison: most of its magnets, ordered alloys and semimetals, every crystal of over 24 atoms, and those with Pr, Nd or a noble gas.", "properties": {"work of separation": {"bar": "missed, with an error in a change of 1.18 J/m², against a bar of 0.45 and 1.44 for predicting no change", "least_change_taken_as_resolved": "1.45 J/m²"}, "contact potential": {"bar": "missed, with an error in a change of 0.41 eV, against a bar of 0.30 and 0.82 for predicting no change", "least_change_taken_as_resolved": "0.45 eV"}}}, "warnings": ["Nothing tests how far the two crystals would react in time, or whether this interface could be grown. Other faces, endings or oxygen contents can give very different values."], "caution": "Some of these results are doubtful; see the notes after them.", "substrate": {"formula": "Ni", "space_group": "Fm-3m", "lattice_lengths_A": [3.469, 3.469, 3.469], "face": "(100)", "cells_in_the_ending": 1, "outer_planes_before_relaxing": "Ni, Ni at 1.7 Å", "bare_work_function_eV": 5.06}, "film": {"formula": "ScAs", "space_group": "Fm-3m", "lattice_lengths_A": [5.47, 5.47, 5.47], "face": "(100)", "cells_in_the_ending": 1, "outer_planes_before_relaxing": "ScAs, ScAs at 2.7 Å", "on_the_relaxed_bare_face": "each element's outermost atom lies at a depth of 0.0 Å for As and 0.2 Å for Sc", "note": "The lattice lengths are the unstrained crystal's, and the bare levels the strained film's.", "bare_work_function_eV": 4.34}, "fit": "2 cells of ScAs(100) on 5 of Ni(100), with [010] along [01-3], in 30.1 Å² and 55 atoms; the film is strained by +0.3% and +0.3% in the plane and +0.1% along its normal", "values": {"work_of_separation_J_per_m2": 2.79, "shortest_distance_across_A": 2.37, "contact_potential_eV": -0.71}, "standard_errors": {}, "definitions": {"work_of_separation_J_per_m2": "The energy to part the interface into two relaxed slabs, with the film still strained.", "shortest_distance_across_A": "The shortest distance between an atom of the substrate and one of the film.", "contact_potential_eV": "The film's work function less the substrate's, on the bare faces that join."}, "search": ["the learned potential PET-MAD, with D3's dispersion, relaxed 32 placings, and has a work of separation of 3.26 J/m² for this one", "ScAs ends, before relaxing and in one cell of its face, in ScAs, ScAs at 2.7 Å", "in the search, ferromagnetic Ni kept its bulk's structure throughout"], "other_endings": [], "bonding": "shortest distance across 2.37 Å (As–Ni, the film's atom first); contacts within 1.17 times their covalent radii and 0.7 Å of both atoms' shortest: As–Ni 13.3 per nm² at 2.37–2.39 Å, Sc–Ni 16.6 per nm² at 2.45–2.79 Å", "structure": {"cell_A": [[2.453, 4.906, 0.0], [-4.906, 2.453, 0.0], [0.0, 0.0, 38.4]], "symbols": "Ni Ni Ni Ni Ni Ni Ni Ni Ni Ni Ni Ni Ni Ni Ni Ni Ni Ni Ni Ni Ni Ni Ni Ni Ni Ni Ni Ni Ni Ni Ni Ni Ni Ni Ni Sc As Sc As Sc As Sc As Sc As Sc As Sc As Sc As Sc As Sc As", "substrate_atoms": 35, "positions_from_the_learned_potential_A": [[-2.45, 2.45, 7.46], [-1.23, 3.68, 9.2], [-2.45, 2.45, 10.93], [-1.23, 3.68, 12.67], [-2.45, 2.45, 14.4], [-1.23, 3.68, 16.14], [-2.45, 2.45, 17.87], [-2.45, 4.91, 7.46], [-1.23, 6.13, 9.2], [-2.45, 4.91, 10.93], [-1.23, 6.13, 12.67], [-2.45, 4.91, 14.4], [-1.23, 6.13, 16.14], [-2.45, 4.91, 17.87], [0.0, 0.0, 7.46], [-3.68, 3.68, 9.2], [0.0, 0.0, 10.93], [-3.68, 3.68, 12.67], [0.0, 0.0, 14.4], [-3.68, 3.68, 16.14], [0.0, 0.0, 17.87], [0.0, 2.45, 7.46], [1.23, 3.68, 9.2], [0.0, 2.45, 10.93], [1.23, 3.68, 12.67], [0.0, 2.45, 14.4], [1.23, 3.68, 16.14], [0.0, 2.45, 17.87], [0.0, 4.91, 7.46], [-1.23, 1.23, 9.2], [0.0, 4.91, 10.93], [-1.23, 1.23, 12.67], [0.0, 4.91, 14.4], [-1.23, 1.23, 16.14], [0.0, 4.91, 17.87], [-1.19, 6.13, 30.76], [1.26, 4.9, 30.94], [1.26, 4.9, 28.14], [-1.19, 6.13, 28.12], [-1.19, 6.12, 25.4], [1.26, 4.9, 25.4], [1.26, 4.9, 22.65], [-1.19, 6.13, 22.69], [-1.21, 6.13, 20.02], [1.25, 4.9, 19.87], [0.03, 2.45, 30.76], [-2.42, 3.67, 30.94], [-2.42, 3.67, 28.14], [0.03, 2.45, 28.12], [0.03, 2.45, 25.4], [-2.42, 3.67, 25.4], [-2.42, 3.68, 22.65], [0.03, 2.45, 22.75], [0.04, 2.44, 20.14], [-2.42, 3.67, 19.87]], "relaxed_positions_A": [[-2.45, 2.45, 7.46], [-1.23, 3.68, 9.2], [-2.45, 2.45, 10.93], [-1.23, 3.68, 12.67], [-2.46, 2.45, 14.39], [-1.24, 3.72, 16.11], [-2.41, 2.42, 17.89], [-2.45, 4.91, 7.46], [-1.23, 6.13, 9.2], [-2.45, 4.91, 10.93], [-1.23, 6.13, 12.67], [-2.45, 4.91, 14.39], [-1.22, 6.13, 16.16], [-2.5, 4.94, 17.9], [0.0, 0.0, 7.46], [-3.68, 3.68, 9.2], [0.0, 0.0, 10.93], [-3.68, 3.68, 12.67], [0.0, -0.01, 14.39], [-3.67, 3.64, 16.11], [0.04, 0.05, 17.89], [0.0, 2.45, 7.46], [1.23, 3.68, 9.2], [0.0, 2.45, 10.93], [1.23, 3.68, 12.67], [0.0, 2.45, 14.42], [1.27, 3.69, 16.11], [0.0, 2.45, 17.62], [0.0, 4.91, 7.46], [-1.23, 1.23, 9.2], [0.0, 4.91, 10.93], [-1.23, 1.23, 12.67], [0.0, 4.91, 14.39], [-1.27, 1.21, 16.11], [-0.03, 4.86, 17.9], [-1.2, 6.13, 30.79], [1.26, 4.9, 30.97], [1.26, 4.9, 28.18], [-1.2, 6.13, 28.16], [-1.2, 6.13, 25.44], [1.26, 4.9, 25.44], [1.26, 4.9, 22.71], [-1.2, 6.13, 22.73], [-1.21, 6.13, 20.06], [1.25, 4.9, 19.92], [0.03, 2.45, 30.79], [-2.42, 3.68, 30.97], [-2.42, 3.68, 28.18], [0.03, 2.45, 28.16], [0.03, 2.45, 25.44], [-2.42, 3.67, 25.44], [-2.42, 3.67, 22.71], [0.03, 2.45, 22.74], [0.03, 2.44, 20.07], [-2.42, 3.67, 19.92]], "largest_force_eV_per_A": 0.047}, "notes_on_the_results": {"warnings": ["ScAs has few states at its Fermi level, which its faces, strain or doping can therefore move, and it's calculated without spin–orbit coupling."]}, "run_times": ["structure search with the learned potential PET-MAD and D3 (55 atoms): 72 s on 16 vCPUs (AMD EPYC).", "r²SCAN+rVV10 relaxation of a slab in our DFT code, 3 runs (20 to 55 atoms): 16 to 275 s each on 16 vCPUs (AMD EPYC, Intel Xeon).", "r²SCAN+rVV10 single point of a slab in our DFT code (55 atoms): 593 s on 60 vCPUs (Intel Xeon).", "r²SCAN+rVV10 single point of a slab in our DFT code, 2 runs (20 to 35 atoms): 77 to 367 s each on 16 vCPUs (AMD EPYC)."]}